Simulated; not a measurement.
{"formula": "C15H14Br2N2O3", "space_group": "P-1", "property": "orbital make-up of the electronic states", "method": {"name": "r²SCAN+rVV10, with Löwdin's projections of the states", "program": "our DFT code", "known_error": "In our tests on 61 crystals, our DFT code and VASP agreed within 0.05 eV on a centre and 1 point on a share nine times in ten, but another choice of orbitals often changes a share by 10 to 60% of itself, and typically moves a centre by 0.1 eV, or by 0.3 for an early metal's d and 0.7 for a metal's p."}, "notes": ["Our DFT code projects the states on free atoms' orbitals, made orthogonal by Löwdin's method, and our own script averages over energy, so counts and shares are approximate.", "A shell's centre is the mean energy of the middle 80% of its filled states, over all its element's atoms, and its marks are the means around their 10% and 90% points. Its count includes its share of the bonds, so a formally empty shell has one too.", "Energies are from the valence-band top, and states are counted down to −12 eV. A shell may have gaps between its marks, so its centre is a mean and needn't be a level. Weight in a distant band can pull a mark far out, and the centre too.", "The shares of the highest filled and the lowest empty state are means over any states that are degenerate with them. Those within 0.3 eV can differ, since a flatter band nearby can outweigh that state.", "The rest of the states lies in shells that aren't named, such as most elements' outer s, or in no orbital, as between the atoms.", "These states are calculated without spin–orbit coupling, which would split Br 4p.", "The remaining notes are on the crystal's structure and ground state.", "In a crystal of molecules, the gap in r²SCAN+rVV10 was typically 35 to 45% narrower than by G₀W₀ in our tests."], "caution": "Some of these results are doubtful; see the notes after them.", "values": {"filled_shells": {"C 2p": {"electrons_per_atom": 2.7, "centre_eV": -5.15, "lower_mark_eV": -9.5, "upper_mark_eV": -1.3}, "H 1s": {"electrons_per_atom": 0.6, "centre_eV": -6.06, "lower_mark_eV": -10.1, "upper_mark_eV": -2.9}, "O 2p": {"electrons_per_atom": 4.6, "centre_eV": -4.12, "lower_mark_eV": -8.1, "upper_mark_eV": -1.2}, "N 2p": {"electrons_per_atom": 3.3, "centre_eV": -5.49, "lower_mark_eV": -10.5, "upper_mark_eV": -1.0}, "Br 4p": {"electrons_per_atom": 5.0, "centre_eV": -2.65, "lower_mark_eV": -5.8, "upper_mark_eV": -1.1}}, "shares_within_0.3_eV_of_the_valence_band_top_percent": {"C 2p": 58, "O 2p": 18, "N 2p": 15, "Br 4p": 8, "the rest": 1}, "shares_within_0.3_eV_of_the_conduction_band_bottom_percent": {"C 2p": 75, "O 2p": 10, "N 2p": 9, "Br 4p": 2, "the rest": 4}, "shares_of_the_highest_filled_state_percent": {"C 2p": 55, "O 2p": 21, "Br 4p": 14, "N 2p": 8, "the rest": 1}, "shares_of_the_lowest_empty_state_percent": {"C 2p": 76, "N 2p": 10, "O 2p": 9, "Br 4p": 1, "the rest": 3}}, "structure": {"cell": {"a": 7.132, "b": 8.21, "c": 13.499, "alpha": 96.95, "beta": 102.2, "gamma": 95.25}, "sites": [["C", "2i", 0.0649, 0.27, 0.2124], ["C", "2i", 0.187, 0.2391, 0.9072], ["C", "2i", 0.1845, 0.3329, 0.8283], ["C", "2i", 0.2238, 0.099, 0.5697], ["C", "2i", 0.2409, 0.1851, 0.4896], ["C", "2i", 0.3476, 0.1174, 0.0546], ["C", "2i", 0.3614, 0.2202, 0.9729], ["C", "2i", 0.3604, -0.0126, 0.7256], ["C", "2i", 0.3592, 0.4061, 0.815], ["C", "2i", 0.4165, 0.7597, 0.4423], ["C", "2i", 0.3859, 0.0792, 0.644], ["C", "2i", 0.4286, 0.8475, 0.3609], ["C", "2i", 0.4222, 0.2558, 0.4834], ["C", "2i", 0.4655, 0.6131, 0.1222], ["C", "2i", 0.4648, 0.7054, 0.0425], ["H", "2i", -0.006, 0.6519, 0.7334], ["H", "2i", 0.0401, 0.8755, 0.9173], ["H", "2i", 0.1741, 0.3464, 0.1867], ["H", "2i", 0.0528, 0.1787, 0.9183], ["H", "2i", 0.0494, 0.345, 0.7768], ["H", "2i", 0.0831, 0.0482, 0.5777], ["H", "2i", 0.1355, 0.1743, 0.2507], ["H", "2i", 0.1144, 0.2017, 0.433], ["H", "2i", 0.2147, 0.9351, 0.7271], ["H", "2i", 0.312, 0.9239, 0.2389], ["H", "2i", 0.3308, 0.5577, 0.1352], ["H", "2i", 0.3266, 0.7189, 0.9941], ["H", "2i", 0.3526, 0.8365, 0.8746], ["H", "2i", 0.437, 0.3264, 0.4221], ["O", "2i", 0.0909, 0.8003, 0.8708], ["O", "2i", 0.1936, 0.0392, 0.0582], ["O", "2i", 0.2696, 0.8582, 0.2902], ["N", "2i", 0.4905, 0.0278, 0.2047], ["N", "2i", 0.4889, 0.8869, 0.8724], ["Br", "2i", 0.1715, 0.6542, 0.4473], ["Br", "2i", 0.3551, 0.5308, 0.7053]], "relaxed_in": "r²SCAN+rVV10", "starting_structure": "a measured one from the Crystallography Open Database"}, "ground_state": {"method": "r²SCAN+rVV10", "program": "our DFT code", "energy_above_hull_meV_per_atom": 307, "magnetic_order": "none"}, "notes_on_the_results": {"notes": ["What a shell has below the lowest energy that is counted, as in the 2s bands of N, O and F, is left out, so its count can be short. That limit may run through a band here, so the marks and centres of H 1s and N 2p may depend on it.", "The remaining notes are on the crystal's structure and ground state.", "The crystal's relaxation moved far from the starting structure.", "Its volume ends 6% smaller and its cell's b ends 10% shorter than in the measured structure from which it began. The calculation leaves out thermal and zero-point expansion."]}, "run_times": {"this_property": ["Our DFT code, r²SCAN+rVV10 single point with density of states (72 atoms, 36 k-points, 280-point k-mesh for the density of states): 4.9 min on 16 vCPUs (Intel Xeon)."]}}